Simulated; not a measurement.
{"formula": "Ba4Pd2Al3", "space_group": "C2/m", "property": "relaxed structure and formation energy", "method": {"name": "r²SCAN", "program": "dft", "known_error": "On alloys and other crystals with few anions or none in our tests, it missed measured formation enthalpies by 0.05 eV per atom and volumes by 1.5% on average. Its competing phases and elements may have used any of our builds. Put on one zero, their energies agreed within 0.13 meV per atom in nine of ten, but about one magnetic run in fifty ended in another state."}, "notes": ["A learned potential took the relaxation's first steps, and DFT finished it. No distortion of lower symmetry was looked for, except any that an order of spins or orbitals brings, so the crystal may be unstable against one.", "The hull is built from a list of measured and predicted phases of these elements, in the same method. Most of those were relaxed by a learned potential and then loosely by DFT, which in a few left the potential's cell as it was.", "In our tests the cohesive energies of 22 transition metals missed by 0.4 eV per atom on average, and a compound carries its elements' errors in proportion.", "The states at the Fermi level are averaged over about 0.1 eV.", "A label such as Ba1 counts that element's sites, in the structure's order.", "The formation energy is relative to bcc Ba, fcc Pd (ferromagnetic in r²SCAN, unlike the real metal; the moments lower that metal by about 10 meV per Pd atom) and fcc Al.", "Our list of phases has no other structure of this formula, so none was compared."], "caution": "Some of these results are doubtful; see the notes after them.", "structure": {"cell": {"a": 17.742, "b": 4.178, "c": 8.069, "beta": 108.85}, "sites": [["Ba", "4i", 0.2356, 0, 0.1967], ["Ba", "4i", 0.4199, 0, 0.5983], ["Pd", "4i", 0.4219, 0, 0.0458], ["Al", "2a", 0, 0, 0], ["Al", "4i", 0.0929, 0, 0.7865]], "relaxed_in": "r²SCAN", "before_relaxation": {"source": "a calculated one from the Alexandria database", "space_group": "C2/m", "cell": {"a": 17.782, "b": 4.235, "c": 8.006, "beta": 108.24}, "sites": [["Ba", "4i", 0.2343, 0, 0.1939], ["Ba", "4i", 0.4209, 0, 0.6023], ["Pd", "4i", 0.4208, 0, 0.0483], ["Al", "2a", 0, 0, 0], ["Al", "4i", 0.0938, 0, 0.7812]]}}, "values": {"formation_energy_eV_per_atom": -0.451, "energy_above_hull_meV_per_atom": 56, "cohesive_energy_eV_per_atom": 3.46, "band_gap_eV": 0.0, "states_at_fermi_level_per_eV_per_atom": 0.61, "unenhanced_sommerfeld_coefficient_mJ_per_K2_per_mol_of_atoms": 1.43, "density_g_per_cm3": 4.95, "volume_Å3_per_atom": 31.45, "magnetic_order": "antiferromagnetic", "kind_of_order_is_decided_in_this_method": true, "net_moment_μB_per_formula_unit": 0.0, "dimensions_of_bonding": 3, "is_polar": false, "nearest_neighbours_Å": {"Pd–Al": 2.55, "Ba–Pd": 3.3, "Ba–Al": 3.46}, "neighbours": {"Ba1": "4 Al (1 at 3.46, 2 at 3.66 and 1 at 3.96 Å), 3 Pd (2 at 3.53 and 1 at 3.87 Å) and 7 Ba at 3.79 to 4.20 Å", "Ba2": "2 Pd at 3.30 and 3.60 Å, 6 Al (2 at 3.62, 2 at 3.69 and 2 at 3.73 Å) and 6 Ba at 3.68 to 4.20 Å", "Pd": "4 Al (2 at 2.55 and 2 at 2.60 Å), 1 Pd at 3.09 Å and 5 Ba at 3.30 to 3.87 Å", "Al1": "4 Pd at 2.60 Å, 2 Al at 2.74 Å and 4 Ba at 3.73 Å", "Al2": "2 Pd at 2.55 Å, 1 Al at 2.74 Å and 7 Ba at 3.46 to 3.69 Å"}, "lowest_mixture_of_other_formulas": [{"formula": "BaPdAl2", "space_group": "Cmcm", "share_of_atoms": 0.667, "formation_energy_eV_per_atom": -0.642, "structure_is_by_analogy": true}, {"formula": "Ba4Pd", "space_group": "P2/m", "share_of_atoms": 0.278, "formation_energy_eV_per_atom": -0.285, "structure_is_from": "OQMD"}, {"formula": "Ba", "share_of_atoms": 0.056}], "energy_above_that_mixture_meV_per_atom": 56}, "notes_on_the_results": {"notes": ["Only some starts reach its moments, and DFT often gives such a metal moments that the real one lacks, so this one's may not be real."]}, "run_times": {"relaxation_and_ground_state": ["The learned potential PET-MAD, first guess at the structure, which DFT may not use (9 atoms): 16 s on 4 vCPUs (AMD EPYC).", "r²SCAN single point, 3 runs (9 atoms): from 11 s (120 k-points, light settings) to 41 s (36 k-points, spin-polarised) on 4 vCPUs (AMD EPYC), summing to 64 s.", "r²SCAN single point, 10 runs: from 9 s (9 atoms, 405 k-points) to 48 s (18 atoms, 216 k-points, spin-polarised) on 16 vCPUs (AMD EPYC), summing to 3.8 min.", "r²SCAN relaxation, 6 runs: from 20 s (9 atoms, 405 k-points, 4 steps) to 95 s (18 atoms, 216 k-points, spin-polarised, 5 steps) on 16 vCPUs (AMD EPYC), summing to 4.6 min.", "r²SCAN single point with band energies (18 atoms, 216 k-points, bands at 131 k-points, spin-polarised): 86 s on 16 vCPUs (AMD EPYC).", "Together these used 2.7 vCPU-hours."]}}